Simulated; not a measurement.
{"formula": "Fe4OF6", "space_group": "P-1", "property": "relaxed structure and formation energy", "method": {"name": "r²SCAN+U (U = 2.5 eV on Fe)", "program": "dft", "known_error": "On oxides and halides with a U in our tests, it missed measured formation enthalpies by 0.03 eV per atom and volumes by 1% on average. Its competing phases and elements may have used any of our builds. Put on one zero, their energies agreed within 0.13 meV per atom in nine of ten, but about one magnetic run in fifty ended in another state."}, "notes": ["The hull is built from a list of measured and predicted phases of these elements, in the same method. Most of those were relaxed by a learned potential and then loosely by DFT, which in a few left the potential's cell as it was.", "The energies of the metals with a U, and of O₂, F₂ and Cl₂, each have a shift that is fitted to measured formation enthalpies.", "In our tests on fluorides of Cr and Co, the method favoured the metal's higher valence by about 0.2 eV per metal atom, which bears on the energy above the hull.", "A label such as Fe1 counts that element's sites, in the structure's order.", "The formation energy is relative to Fe's fitted energy, O₂'s fitted energy and F₂'s fitted energy.", "In our tests on five chlorides and bromides, the gap in r²SCAN with a U was up to 1.5 eV too narrow. We have tested no fluoride, whose gap may be several eV too narrow.", "r²SCAN+U can choose the wrong magnetic order, or give one to a crystal that really has none."], "caution": "Some of these results are doubtful; see the notes after them.", "values": {"formation_energy_eV_per_atom": -2.302, "energy_above_hull_meV_per_atom": 37, "band_gap_eV": 2.4, "gap_is_direct": false, "least_direct_gap_eV": 2.43, "density_g_per_cm3": 4.62, "volume_Å3_per_atom": 11.54, "magnetic_order": "antiferromagnetic", "kind_of_order_is_decided_in_this_method": true, "net_moment_μB_per_formula_unit": 0.0, "dimensions_of_bonding": 3, "is_polar": false, "nearest_neighbours_Å": {"Fe–O": 1.94, "Fe–F": 1.98}, "neighbours": {"Fe1 and Fe4": "1 O at 1.94 to 1.95 Å and 5 F at 1.98 to 2.41 Å [more F from 2.81 Å]", "Fe2 and Fe3": "1 O at 2.06 to 2.08 Å and 6 F at 2.06 to 2.42 Å", "O": "4 Fe at 1.94 to 2.08 Å", "F1": "3 Fe (1 at 1.98, 1 at 2.10 and 1 at 2.16 Å)", "F2, F3 and F5": "4 Fe at 2.09 to 2.42 Å", "F4": "4 Fe at 2.11 to 2.31 Å", "F6": "3 Fe (1 at 2.00, 1 at 2.06 and 1 at 2.10 Å)"}, "shortest_distances_of_other_pairs_Å": {"Fe–Fe": 3.15}, "lowest_mixture_of_other_formulas": [{"formula": "FeF2", "space_group": "P4_2/mnm", "share_of_atoms": 0.818, "formation_energy_eV_per_atom": -2.537, "structure_is_from": "the Materials Project"}, {"formula": "Fe3O4", "space_group": "Imma", "share_of_atoms": 0.159, "formation_energy_eV_per_atom": -1.65, "structure_is_from": "the Materials Project"}, {"formula": "Fe", "share_of_atoms": 0.023}], "energy_above_that_mixture_meV_per_atom": 37}, "structure": {"cell": {"a": 5.096, "b": 7.056, "c": 7.065, "alpha": 91.41, "beta": 90.26, "gamma": 90.51}, "sites": [["Fe", "2i", 0.0309, 0.2468, 0.0285], ["Fe", "2i", 0.0576, 0.2464, 0.5099], ["Fe", "2i", 0.4414, 0.9888, 0.2551], ["Fe", "2i", 0.4683, 0.4755, 0.2567], ["O", "2i", 0.2543, 0.2462, 0.2526], ["F", "2i", 0.1262, 0.7838, 0.2272], ["F", "2i", 0.2443, 0.5589, 0.5224], ["F", "2i", 0.2482, 0.5289, 0.9599], ["F", "2i", 0.2499, 0.9523, 0.536], ["F", "2i", 0.2553, 0.9796, 0.9396], ["F", "2i", 0.3788, 0.2658, 0.6959]], "relaxed_in": "r²SCAN+U (U = 2.5 eV on Fe)", "before_relaxation": {"source": "a calculated one from the Materials Project", "space_group": "P1", "cell": {"a": 5.18, "b": 7.11, "c": 7.21, "alpha": 89.17, "beta": 89.95, "gamma": 89.23}, "sites": [["Fe", "1a", 0, 0, 0], ["Fe", "1a", 0.014, 0.509, 0.0097], ["Fe", "1a", 0.0938, 0.48, 0.492], ["Fe", "1a", 0.1112, 0.9916, 0.4825], ["Fe", "1a", 0.4997, 0.242, 0.2383], ["Fe", "1a", 0.5237, 0.2398, 0.7253], ["Fe", "1a", 0.5871, 0.744, 0.7722], ["Fe", "1a", 0.6107, 0.7469, 0.2576], ["O", "1a", 0.3021, 0.2407, 0.4968], ["O", "1a", 0.8047, 0.7449, 0.0008], ["F", "1a", 0.1881, 0.2554, 0.0498], ["F", "1a", 0.3018, 0.5219, 0.7924], ["F", "1a", 0.3054, 0.9462, 0.2092], ["F", "1a", 0.3083, 0.5522, 0.2236], ["F", "1a", 0.3171, 0.9749, 0.8163], ["F", "1a", 0.4194, 0.7707, 0.5201], ["F", "1a", 0.6984, 0.2238, 0.9771], ["F", "1a", 0.7968, 0.4675, 0.698], ["F", "1a", 0.8002, 0.4361, 0.2786], ["F", "1a", 0.8008, 0.0417, 0.2819], ["F", "1a", 0.8173, 0.0159, 0.6938], ["F", "1a", 0.929, 0.737, 0.4438]]}}, "notes_on_the_results": {"notes": ["DFT reaches this structure both by itself and after a learned potential has taken the relaxation's first steps. No distortion of lower symmetry was looked for, except any that an order of spins or orbitals brings, so the crystal may be unstable against one.", "The crystal's relaxation began in space group P1 with 22 atoms in the primitive cell, and ended within 0.03 Å of the higher symmetry of space group P-1.", "Through their 1 O and 5 F, Fe1 and Fe4 each share edges with 5 Fe, and corners with 7 Fe (Fe–O/F–Fe 114 to 132°). Through their 1 O and 6 F, Fe2 and Fe3 each share edges with 7 Fe, and corners with 5 Fe.", "No other structure of this formula was found to lie lower.", "The lowest calculated mixture of competing phases rests on the fitted energy of Fe, with which that metal's compounds are usually off by 0.1 eV for each of its atoms, and seldom by over 0.3. Alloys and other metal-rich compounds of Fe are left out in r²SCAN+U, and one of them might lower the mixture.", "Occupations of the d shells' natural orbitals, out of 1 for each spin, with U = 2.5 eV on Fe: Fe3, majority 1.00 × 4, 0.99 and minority 0.99, 0.09, 0.05, 0.04, 0.03; Fe4, majority 1.00 × 4, 0.98 and minority 0.99, 0.12, 0.05, 0.04, 0.03; Fe2, majority 1.00 × 4, 0.99 and minority 0.99, 0.09, 0.06, 0.04, 0.03; Fe1, majority 1.00 × 4, 0.98 and minority 0.99, 0.12, 0.05, 0.04, 0.03.", "The electrons with a U may settle in several states, and this is the lowest that a search found in this cell.", "The band gap is indirect, from the zone-boundary point k = (0.5, −0.5, 0) to Γ. The least direct gap lies at Γ. Here k is in the reciprocal axes of the conventional cell."]}, "run_times": {"relaxation_and_ground_state": ["The learned potential PET-OMat, first guess at the structure, which DFT may not use (22 atoms): 12 s on 4 vCPUs (AMD EPYC).", "r²SCAN+U single point, 62 runs (spin-polarised): from 10 s (22 atoms, 40 k-points, light settings) to 41 s (44 atoms, 24 k-points, light settings) on 16 vCPUs, summing to 21 min.", "r²SCAN+U single point, 3 runs (22 atoms, light settings): from 15 s (40 k-points) to 22 s (24 k-points, spin-polarised) on 4 vCPUs (AMD EPYC), summing to 53 s.", "r²SCAN+U search for the lowest filling of the orbitals, 3 runs (22 atoms, 8 k-points, spin-polarised, light settings): 28 s to 4.9 min each on 4 vCPUs (AMD EPYC), summing to 10 min.", "r²SCAN+U relaxation, 7 runs (22 atoms, spin-polarised): from 28 s (24 k-points, 5 steps) to 3.8 min (160 k-points, 2 steps) on 16 vCPUs, summing to 11 min.", "r²SCAN+U single point with band energies, 2 runs (22 atoms, 160 k-points, spin-polarised): 55 s (bands at 38 k-points) and 84 s (bands at 129 k-points) on 16 vCPUs (AMD EPYC).", "Together these used 9.8 vCPU-hours."]}}